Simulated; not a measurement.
{"formula": "SmPdSi", "space_group": "Pnma", "property": "Bader charges", "method": {"name": "r²SCAN, with Bader's analysis of the density", "program": "our DFT code", "known_error": "In our tests on ten compounds of lanthanides with 4f in the core, our DFT code's charge on the lanthanide was 0.03 to 0.08 e higher than VASP's, and no other element's differed by more."}, "notes": ["A Bader charge is not an oxidation state: in a salt it's usually smaller, and in an alloy it also counts how the atoms share the space.", "Our own script averages the atoms' charges, and gives any maximum of the density on a bond between two like atoms of a non-metal or metalloid to those atoms.", "Electrons between the atoms, as in an electride, count as an atom's unless the density has a maximum there.", "The remaining notes are on the crystal's structure and ground state.", "Sm is calculated as trivalent, with its 4f electrons held in the core, so their moment and levels are left out. Its PAW file is pslibrary's, regenerated with an added f projector that was set by agreement with VASP."], "caution": "The crystal's structure or ground state is in some doubt; see the notes after the results.", "structure": {"cell": {"a": 7.2, "b": 4.358, "c": 7.496}, "sites": [["Sm", "4c", -0.0039, 0.25, 0.2029], ["Pd", "4c", 0.1917, 0.25, 0.5821], ["Si", "4c", 0.3043, 0.25, 0.9108]], "relaxed_in": "r²SCAN", "starting_structure": "a calculated one from the Materials Project"}, "values": {"mean_charges_e": {"Sm": 1.57, "Pd": -1.06, "Si": -0.52}, "mean_basin_volumes_Å3": {"Sm": 18.0, "Pd": 21.4, "Si": 19.4}}, "ground_state": {"method": "r²SCAN", "program": "our DFT code", "energy_above_hull_meV_per_atom": 36, "magnetic_order_without_4f_moments": "none"}, "notes_on_the_results": {"notes": ["The remaining notes are on the crystal's structure and ground state.", "The crystal lies 36 meV per atom above another structure of this formula, one from the Materials Project in space group Pnma too but with its atoms arranged differently."]}, "run_times": {"this_property": ["Our DFT code, r²SCAN single point with Bader charges (12 atoms, 400 k-points): 13 s on 16 vCPUs (AMD EPYC)."]}}